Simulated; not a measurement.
{"material": "amorphous SiO₂/largely crystalline HfO₂ with an oxide layer of 75% Sc and 25% V", "family": "dipole layers between amorphous silica and largely crystalline hafnia", "design": {"dopant": "V", "codopant": "Sc", "share": 75}, "added_cations_1e14_per_cm2": {"Sc": 5.44, "V": 1.81}, "method": "Learned potentials made this structure. NEP89 quenched the two films, and PET-MAD relaxed them, and then, with every mass set to 25 u, melted the middle of the stack at 5000 K, held it at 3200 K for 4.5 ps, cooled it to 1400 K in 9 ps and then to 100 K, and relaxed it. r²SCAN at 500 eV (PAW, Γ point, dipole correction) then relaxed it for up to 12 steps, towards 0.12 eV/Å. Atoms tagged 0 stayed where the potentials put them, and those tagged 2 moved as one body. The undoped stacks' and crystalline oxides' values were calculated beforehand in the DFT code, with the same PAW files. A threshold shift is the vacuum step of a blank, which is the same stack with a layer of HfO₂, less this stack's.", "check_against_measurements": "This method missed its check: for six elements, differences between mean shifts were 0.32 V off, where 0.25 was allowed and predicting no change gives 0.44. That supports a large change's direction, and not its size. The other quantities are unchecked. Measured with Sc alone, in other stacks: −0.05 V for a whole film of its oxide, with fixed charge taken out (Adachi et al., ECS Transactions 11(4), 157, 2007). No measured shift was compared for V.", "limits": "There is no silicon channel, gate metal or fixed charge, and the layer was put at the interface by hand. The potentials have no explicit long-range electrostatics. PET-MAD's energies favour large dipoles more than r²SCAN's do, so it probably exaggerates differences between layers. The slab's free faces can set its gap. The melt's height is fixed by an assumed volume for each oxide, which the added thickness mostly repeats.", "note": "This is one small glass. Its step scatters from glass to glass by 0.6 to 1.2 V, depending on the layer, so only the mean of many is a prediction. A state's shares are as the DFT code divides it among the atoms, and another division would give other shares.", "zero_of_the_shifts": "The blank only adds HfO₂ to HfO₂, which should shift nothing, yet its vacuum step lies 0.26 ± 0.05 V from that of the stack with no layer, for an unknown cause. So the zero of these shifts is unsure by about that much, and those from the blank were mostly more negative than the measured ones. This layer's mean shift is negative from the blank and positive from the stack with no layer, so the calculation doesn't show which way it moves a threshold.", "threshold_shift_of_all_cells_V": {"mean": -0.195, "standard_error": 0.083, "cells": 126, "mean_from_the_stack_with_no_layer": 0.074}, "r2SCAN": {"vacuum_step_hafnia_less_silica_eV": -2.607, "slab_gap_eV": 2.069, "highest_filled_state_shares": {"Si": 0.03, "O": 0.96, "Hf": 0.0, "Sc": 0.01, "V": 0.0}, "lowest_empty_state_shares": {"Si": 0.01, "O": 0.29, "Hf": 0.02, "Sc": 0.01, "V": 0.66}, "threshold_shift_V": 0.69, "largest_force_left_eV_per_angstrom": 0.085, "dopants": {"Sc": {"effective_coordination_number": 4.44, "oxygen_bond_angstrom": 2.048, "share_of_its_oxygens_on_Si": 0.62, "share_of_its_oxygens_on_Hf": 0.38}, "V": {"effective_coordination_number": 3.85, "oxygen_bond_angstrom": 1.702, "share_of_its_oxygens_on_Si": 0.38, "share_of_its_oxygens_on_Hf": 0.25}}, "Si_O_Si_bridges": 38, "oxygens_on_one_Si": 20, "O_O_bonds": 0}, "structure_from_the_learned_potentials": {"cell_angstrom": [10.5, 10.5, 29.0], "elements": "Si Si O O Si O Si O O O O O Si O O O Si O O O O Si O O Si O O O O O Si O O O O O O Si O O Si O O O Si O O O O O O Si O Si O O O Si O Si Si O Si Si Si Si Si O Si O Si O O O O Hf O Hf O O Hf O O Hf Hf Hf O Hf Hf O Hf O O O O O O O O Hf Hf O O O Hf Hf O Hf O O O O O Hf O O Hf Hf O O O Hf O O O O O Hf O O O Hf Hf O O O O Hf Hf Hf O O O O O Sc O Sc O V O O Sc Sc O O V O O O O O Sc O O Sc", "tags": "1110110010101001010011110011100110001110111001110010000001111010000001102221222211111211211112222121222122122211211222111121112111222122112121211111111111111111111111", "positions_angstrom": [[9.447, 7.194, 11.466], [9.055, 2.817, 11.433], [9.618, 7.659, 9.936], [8.092, 8.083, 7.739], [0.136, 1.944, 8.883], [0.29, 6.464, 12.1], [3.524, 4.917, 7.764], [3.116, 3.634, 6.82], [5.229, 4.985, 14.045], [4.098, 6.416, 5.273], [5.554, 9.895, 13.884], [0.769, 2.7, 5.843], [5.234, 3.671, 14.904], [2.774, 8.664, 6.243], [2.64, 6.227, 7.406], [7.588, 1.249, 9.664], [5.498, 5.743, 5.905], [10.19, 2.348, 10.367], [1.29, 6.825, 5.317], [4.812, 10.078, 5.837], [6.806, 7.319, 13.738], [4.403, 4.901, 10.681], [4.059, 6.067, 11.728], [3.083, 1.129, 10.389], [6.309, 0.128, 6.031], [5.06, 5.32, 7.411], [1.474, 5.906, 18.57], [4.25, 3.395, 11.309], [3.447, 4.785, 9.365], [6.863, 2.955, 7.474], [2.055, 2.389, 6.8], [5.15, 2.164, 9.12], [8.213, 1.573, 12.064], [10.346, 6.828, 7.658], [1.585, 2.335, 8.358], [8.13, 5.674, 8.752], [0.246, 10.379, 16.208], [7.124, 0.742, 11.152], [5.586, 1.172, 11.437], [6.619, 6.899, 5.849], [1.409, 0.047, 15.073], [0.737, 0.324, 9.074], [9.087, 3.183, 17.636], [3.594, 10.123, 8.272], [2.75, 7.057, 6.012], [8.017, 3.742, 10.604], [5.939, 5.214, 10.205], [9.474, 8.485, 12.426], [6.418, 1.572, 5.272], [9.166, 7.465, 5.417], [7.235, 9.698, 11.485], [3.431, 10.082, 6.665], [10.021, 4.987, 5.906], [7.791, 7.989, 6.131], [2.642, 0.963, 6.302], [6.151, 4.342, 5.298], [6.517, 0.387, 7.616], [7.796, 6.908, 14.979], [2.113, 9.229, 10.619], [2.354, 10.421, 9.528], [4.457, 1.958, 10.577], [9.66, 3.036, 7.827], [7.53, 5.214, 10.22], [9.029, 7.041, 8.578], [10.364, 6.546, 6.047], [6.956, 3.012, 5.841], [6.589, 1.735, 8.501], [8.534, 3.008, 5.444], [9.867, 3.431, 6.252], [9.724, 3.621, 12.644], [2.871, 8.088, 15.317], [7.341, 9.453, 5.578], [5.974, 7.311, 23.722], [8.367, 9.06, 21.715], [3.167, 0.31, 23.67], [5.284, 3.693, 18.04], [5.645, 2.061, 21.911], [9.784, 0.307, 22.2], [5.974, 0.311, 23.722], [3.117, 9.062, 21.713], [0.448, 7.291, 17.566], [7.063, 0.16, 19.81], [8.892, 0.727, 17.83], [2.761, 2.019, 19.613], [0.328, 3.976, 18.4], [7.118, 9.06, 23.3], [3.917, 7.31, 20.087], [8.379, 1.912, 19.362], [4.532, 7.311, 22.196], [9.424, 3.848, 20.029], [3.116, 9.154, 19.638], [1.106, 4.065, 16.461], [6.966, 6.568, 16.351], [5.645, 5.56, 21.91], [3.116, 2.062, 21.713], [0.725, 0.308, 23.726], [3.116, 5.564, 21.713], [4.392, 3.835, 19.985], [8.415, 3.812, 23.674], [8.284, 5.775, 19.645], [1.87, 5.558, 23.301], [5.974, 3.812, 23.724], [0.395, 9.059, 21.913], [6.941, 9.221, 17.624], [7.119, 5.56, 23.301], [1.87, 2.058, 23.3], [9.49, 5.756, 17.882], [7.119, 2.06, 23.301], [0.724, 3.809, 23.728], [3.165, 3.811, 23.669], [4.482, 5.652, 18.034], [5.482, 2.287, 14.105], [8.366, 2.062, 21.716], [5.555, 7.45, 17.568], [9.547, 8.77, 17.926], [3.166, 7.311, 23.672], [9.782, 7.308, 22.201], [4.533, 3.812, 22.196], [1.822, 0.244, 19.833], [4.058, 1.999, 18.082], [6.554, 2.239, 18.647], [3.148, 5.482, 19.617], [0.394, 5.559, 21.914], [6.283, 3.72, 16.168], [1.012, 2.007, 18.31], [9.487, 7.358, 20.102], [0.394, 2.059, 21.916], [5.618, 0.357, 18.384], [1.842, 3.823, 19.818], [4.323, 0.334, 20.057], [0.726, 7.308, 23.725], [1.871, 9.057, 23.3], [9.782, 3.808, 22.201], [8.81, 5.6, 14.852], [8.415, 7.311, 23.675], [8.416, 0.309, 23.673], [6.933, 7.309, 19.338], [8.158, 8.994, 19.475], [4.534, 0.312, 22.198], [0.354, 0.062, 18.366], [5.645, 9.062, 21.91], [9.643, 0.233, 20.064], [8.366, 5.563, 21.716], [4.455, 9.095, 18.142], [1.822, 1.657, 15.084], [1.394, 8.598, 12.33], [7.005, 4.757, 18.495], [8.592, 9.902, 16.367], [7.811, 0.337, 14.667], [2.115, 3.354, 15.322], [1.038, 10.043, 13.607], [4.315, 7.528, 15.844], [10.44, 5.102, 13.523], [7.754, 9.175, 13.271], [2.7, 9.69, 15.615], [2.89, 7.796, 13.691], [6.082, 0.703, 14.71], [8.659, 8.268, 15.165], [3.814, 3.608, 15.791], [8.154, 6.192, 11.413], [1.546, 8.735, 18.429], [1.527, 7.332, 15.918], [4.752, 6.746, 13.41], [1.764, 4.229, 13.96], [5.652, 0.646, 16.326], [8.085, 4.599, 16.721]]}, "structure_after_r2SCAN": {"cell_angstrom": [10.5, 10.5, 29.0], "elements": "Si Si O O Si O Si O O O O O Si O O O Si O O O O Si O O Si O O O O O Si O O O O O O Si O O Si O O O Si O O O O O O Si O Si O O O Si O Si Si O Si Si Si Si Si O Si O Si O O O O Hf O Hf O O Hf O O Hf Hf Hf O Hf Hf O Hf O O O O O O O O Hf Hf O O O Hf Hf O Hf O O O O O Hf O O Hf Hf O O O Hf O O O O O Hf O O O Hf Hf O O O O Hf Hf Hf O O O O O Sc O Sc O V O O Sc Sc O O V O O O O O Sc O O Sc", "tags": "1110110010101001010011110011100110001110111001110010000001111010000001102221222211111211211112222121222122122211211222111121112111222122112121211111111111111111111111", "positions_angstrom": [[9.451, 7.124, 11.445], [9.043, 2.76, 11.394], [9.617, 7.643, 9.94], [8.092, 8.083, 7.739], [0.132, 1.924, 8.854], [0.298, 6.388, 12.054], [3.524, 4.917, 7.764], [3.116, 3.634, 6.82], [5.242, 4.879, 13.986], [4.098, 6.416, 5.273], [5.477, 9.755, 13.804], [0.769, 2.7, 5.843], [5.209, 3.551, 14.816], [2.774, 8.664, 6.243], [2.64, 6.227, 7.406], [7.59, 1.235, 9.654], [5.498, 5.743, 5.905], [10.186, 2.28, 10.35], [1.29, 6.825, 5.317], [4.812, 10.078, 5.837], [6.789, 7.203, 13.682], [4.407, 4.84, 10.662], [4.031, 6.009, 11.697], [3.064, 1.098, 10.382], [6.309, 0.128, 6.031], [5.06, 5.32, 7.411], [1.436, 5.771, 18.476], [4.265, 3.342, 11.304], [3.441, 4.746, 9.359], [6.863, 2.955, 7.474], [2.055, 2.389, 6.8], [5.15, 2.152, 9.122], [8.183, 1.538, 12.05], [10.346, 6.828, 7.658], [1.585, 2.335, 8.358], [8.13, 5.674, 8.752], [0.21, 10.262, 16.123], [7.122, 0.695, 11.121], [5.572, 1.083, 11.406], [6.619, 6.899, 5.849], [1.391, -0.068, 15.004], [0.736, 0.305, 9.016], [9.057, 3.034, 17.552], [3.594, 10.123, 8.272], [2.75, 7.057, 6.012], [8.03, 3.706, 10.567], [5.94, 5.165, 10.206], [9.473, 8.394, 12.429], [6.418, 1.572, 5.272], [9.166, 7.465, 5.417], [7.26, 9.646, 11.433], [3.431, 10.082, 6.665], [10.021, 4.987, 5.906], [7.791, 7.989, 6.131], [2.642, 0.963, 6.302], [6.151, 4.342, 5.298], [6.517, 0.387, 7.616], [7.774, 6.776, 14.913], [2.102, 9.191, 10.562], [2.344, 10.404, 9.492], [4.448, 1.906, 10.565], [9.66, 3.036, 7.827], [7.53, 5.175, 10.198], [9.029, 7.041, 8.578], [10.364, 6.546, 6.047], [6.956, 3.012, 5.841], [6.589, 1.735, 8.501], [8.534, 3.008, 5.444], [9.867, 3.431, 6.252], [9.719, 3.558, 12.61], [2.83, 7.969, 15.245], [7.341, 9.453, 5.578], [5.917, 7.154, 23.627], [8.309, 8.903, 21.619], [3.109, 0.153, 23.574], [5.25, 3.538, 17.949], [5.588, 1.904, 21.816], [9.726, 0.15, 22.105], [5.916, 0.154, 23.627], [3.06, 8.904, 21.617], [0.397, 7.147, 17.472], [7.017, 0.006, 19.721], [8.847, 0.579, 17.75], [2.724, 1.872, 19.512], [0.301, 3.831, 18.308], [7.06, 8.903, 23.204], [3.874, 7.157, 20.001], [8.333, 1.77, 19.266], [4.475, 7.154, 22.1], [9.394, 3.697, 19.943], [3.07, 8.999, 19.544], [1.066, 3.94, 16.361], [6.933, 6.42, 16.275], [5.588, 5.403, 21.815], [3.059, 1.905, 21.618], [0.667, 0.15, 23.63], [3.059, 5.407, 21.618], [4.344, 3.677, 19.893], [8.357, 3.654, 23.579], [8.246, 5.624, 19.547], [1.812, 5.401, 23.205], [5.916, 3.655, 23.628], [0.337, 8.902, 21.817], [6.906, 9.081, 17.53], [7.062, 5.403, 23.205], [1.812, 1.901, 23.205], [9.45, 5.602, 17.793], [7.061, 1.902, 23.205], [0.667, 3.652, 23.633], [3.107, 3.653, 23.573], [4.458, 5.5, 17.952], [5.441, 2.158, 14.025], [8.309, 1.904, 21.62], [5.521, 7.298, 17.482], [9.511, 8.633, 17.834], [3.109, 7.154, 23.576], [9.724, 7.151, 22.105], [4.476, 3.654, 22.101], [1.787, 0.096, 19.731], [4.016, 1.848, 17.982], [6.515, 2.079, 18.545], [3.108, 5.336, 19.516], [0.337, 5.401, 21.818], [6.253, 3.568, 16.087], [0.978, 1.866, 18.224], [9.448, 7.208, 20.005], [0.336, 1.902, 21.82], [5.577, 0.201, 18.292], [1.81, 3.681, 19.721], [4.274, 0.184, 19.964], [0.668, 7.151, 23.63], [1.813, 8.9, 23.204], [9.724, 3.651, 22.106], [8.789, 5.475, 14.793], [8.358, 7.154, 23.58], [8.358, 0.152, 23.578], [6.898, 7.156, 19.24], [8.116, 8.848, 19.372], [4.476, 0.155, 22.102], [0.321, -0.081, 18.276], [5.587, 8.904, 21.814], [9.603, 0.085, 19.972], [8.309, 5.405, 21.62], [4.422, 8.939, 18.067], [1.807, 1.54, 15.021], [1.398, 8.511, 12.245], [6.974, 4.591, 18.417], [8.548, 9.782, 16.27], [7.747, 0.196, 14.568], [2.093, 3.236, 15.223], [1.045, 9.942, 13.534], [4.269, 7.395, 15.777], [10.445, 5.029, 13.473], [7.723, 9.046, 13.195], [2.665, 9.565, 15.574], [2.87, 7.7, 13.626], [6.02, 0.565, 14.612], [8.641, 8.125, 15.119], [3.783, 3.483, 15.698], [8.155, 6.14, 11.404], [1.496, 8.574, 18.352], [1.489, 7.198, 15.836], [4.735, 6.652, 13.367], [1.761, 4.097, 13.854], [5.618, 0.506, 16.237], [8.059, 4.442, 16.624]]}, "run_times": ["melt and quench of 2 cells with the learned potential PET-MAD, 64 runs (166 atoms): 2,687 to 6,491 s each on 4 vCPUs (AMD EPYC, Intel Xeon).", "r²SCAN relaxation, 128 runs (166 atoms): 112 to 1,077 s each on 16 vCPUs (AMD EPYC, Intel Xeon).", "HSE06 single point, 4 runs (166 atoms): 555 to 1,062 s each on 16 vCPUs (AMD EPYC, Intel Xeon)."]}